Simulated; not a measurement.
{"formula": "Ba8Al10O5(BO3)12", "space_group": "P-1", "property": "spin–orbit splittings at the band edges", "method": {"name": "r²SCAN with spin–orbit coupling", "program": "dft", "known_error": "In our tests on 11 semiconductors with no atom heavier than tellurium, r²SCAN's split-off energies were typically 5% under the measured ones (in Carrier and Wei, arXiv:cond-mat/0403409), while its gaps are usually too narrow, and its spin splittings have had only one test against measurement (Sakano et al., arXiv:1205.3005)."}, "notes": ["The bands, and so the gap, were made self-consistent with spin–orbit coupling, with no atom moved.", "The crystal has an inversion, which with time reversal keeps every level twofold, so no band's spins are split.", "Coordinates of k are in the reciprocal axes of the conventional cell.", "The remaining notes are on the crystal's structure and ground state.", "The gap in r²SCAN is typically 20 to 30% too narrow, by our tests."], "values": {"r²SCAN_gap_without_the_coupling_eV": 5.13, "r²SCAN_gap_with_the_coupling_eV": 5.13, "valence_top_at": "near k = (0.5, 0.25, 0)", "conduction_bottom_at": "Γ", "valence_spin_splitting_meV": 0, "valence_spin_splitting_coefficient_α_eV_Å": 0, "conduction_spin_splitting_meV": 0, "conduction_spin_splitting_coefficient_α_eV_Å": 0}, "structure": {"cell": {"a": 9.255, "b": 9.823, "c": 11.109, "alpha": 76.17, "beta": 73.37, "gamma": 78.04}, "sites": [["Ba", "2i", 0.2764, 0.448, 0.8558], ["Ba", "2i", 0.2891, 0.5565, 0.443], ["Ba", "2i", 0.2897, 0.072, 0.4465], ["Ba", "2i", 0.3041, 0.9251, 0.8476], ["Al", "2i", 0.0481, 0.1605, 0.0073], ["Al", "2i", 0.0797, 0.292, 0.7068], ["Al", "2i", 0.0839, 0.7888, 0.7035], ["Al", "2i", 0.3696, 0.863, 0.2045], ["Al", "2i", 0.3973, 0.3659, 0.1866], ["B", "2i", 0.0605, 0.9243, 0.3369], ["B", "2i", 0.0685, 0.426, 0.3344], ["B", "2i", 0.3195, 0.151, 0.0915], ["B", "2i", 0.3823, 0.6585, 0.0601], ["B", "2i", 0.401, 0.2154, 0.6562], ["B", "2i", 0.4035, 0.7153, 0.645], ["O", "1a", 0, 0, 0], ["O", "2i", 0.0344, 0.562, 0.3595], ["O", "2i", 0.0372, 0.0622, 0.3529], ["O", "2i", 0.053, 0.6355, 0.6663], ["O", "2i", 0.0594, 0.1353, 0.6659], ["O", "2i", 0.0593, 0.2857, 0.8665], ["O", "2i", 0.0746, 0.7686, 0.8643], ["O", "2i", 0.2041, 0.8472, 0.3304], ["O", "2i", 0.214, 0.3568, 0.3209], ["O", "2i", 0.2408, 0.1173, 0.0185], ["O", "2i", 0.2741, 0.3138, 0.6346], ["O", "2i", 0.2756, 0.8153, 0.6274], ["O", "2i", 0.3243, 0.2898, 0.0887], ["O", "2i", 0.3624, 0.7981, 0.0747], ["O", "2i", 0.3814, 0.554, 0.1672], ["O", "2i", 0.3953, 0.0429, 0.1674], ["O", "2i", 0.4039, 0.6351, 0.939], ["O", "2i", 0.4217, 0.5838, 0.6215], ["O", "2i", 0.4371, 0.0916, 0.6162], ["O", "2i", 0.4831, 0.2482, 0.7308], ["O", "2i", 0.4957, 0.2475, 0.3013]], "relaxed_in": "r²SCAN", "starting_structure": "a calculated one from the Materials Project"}, "ground_state": {"method": "r²SCAN", "program": "dft", "energy_above_hull_meV_per_atom": 0, "magnetic_order": "none"}, "notes_on_the_results": {"notes": ["Without the coupling, neither edge is a threefold level that lies clear of the other bands, so no split-off energy is given."]}, "run_times": {"this_property": ["r²SCAN+SOC single point with band energies (71 atoms, 12 k-points, with a search for the band edges over many further k-points): 1.9 min on 16 vCPUs (AMD EPYC)."]}}